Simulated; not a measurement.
{"formula": "PtSiP", "space_group": "Pbca", "property": "refractive index and optical absorption", "method": {"name": "r²SCAN by independent particles, moved to HSE06's gap, without excitons, local fields, phonons or spin–orbit coupling", "program": "dft", "known_error": "In our tests on 54 crystals with direct gaps over 1.2 eV, it missed the refractive index measured below the gap by 3% on average, while Abbe numbers were about a quarter too high, and absorption near the edge was often only half the measured."}, "notes": ["The onsets share the error of HSE06's gap. In our tests on nine compounds of Pd, Pt or Ir without moments, none an oxide, fluoride or chloride, HSE06 missed the measured gap by 0.3 eV on average, either way."], "caution": "Some of these results are doubtful; see the notes after them.", "values": {"refractive_index_at_long_wavelengths": 4.34, "electronic_permittivity": 18.8, "refractive_index_at_589_nm": 4.58, "refractive_index_at_589_nm_by_polarisation": {"along a": 4.49, "along b": 4.42, "along c": 4.83}, "birefringence_at_long_wavelengths": 0.41, "birefringence_at_589_nm": 0.405, "abbe_number": null, "onset_of_direct_absorption_at_1_per_μm_eV": 1.1, "onset_above_band_gap_eV": 0.56, "onset_of_direct_absorption_at_10_per_μm_eV": 1.48, "direct_absorption_at_589_nm_per_μm": 34, "efficiency_of_an_ideal_solar_cell_0.5_μm_thick_by_direct_absorption_percent": 12.9}, "structure": {"cell": {"a": 5.968, "b": 5.974, "c": 10.747}, "sites": [["Pt", "8c", 0.0041, 0.1173, 0.1173], ["Si", "8c", 0.1308, 0.2421, 0.4183], ["P", "8c", 0.1142, 0.5017, 0.1722]], "relaxed_in": "r²SCAN", "starting_structure": "a guess, made by putting other elements into another crystal's structure, and relaxing or resizing it with learned potentials"}, "ground_state": {"method": "r²SCAN", "program": "dft", "energy_above_hull_meV_per_atom": 35, "magnetic_order": "none"}, "notes_on_the_results": {"notes": ["Every transition is moved up by 0.30 eV, which makes the least direct gap 0.53 eV, as in HSE06. That is also its band gap.", "The transition across r²SCAN's least direct gap, at Γ, is weak: its Kane energy 2|p|²/m is 0.24 eV, as a mean over polarisations (0.71 along a, 0.00 along b and 0.00 along c). The first transition at that point whose mean Kane energy is 1 eV or more lies 1.26 eV higher.", "Direct absorption that is under 1 per μm, but can still matter in a thick piece, begins at the least direct gap of 0.53 eV.", "Some polarisation reaches 1 per μm at 0.56 eV, and at 1.49 eV all of them do, a spread of 0.93 eV. By axis, it is first reached at 0.56 eV along a, 1.49 eV along b and 0.98 eV along c. In between, the strongest absorption falls back to 1.3 per μm, at 1.05 eV.", "Up to 8 eV, the mean ε₂, smoothed by 0.1 eV, has peaks of 15 at 1.9 eV and 22 at 3.8 eV.", "Light of 589 nm lies above the direct gap, so the index there is the real part of a complex one, which we haven't tested and which can change fast with the wavelength. The mean index doesn't rise from 656 nm to 486, where it is 4.93 and 3.99, so it has no Abbe number.", "Sunlight (AM1.5G) offers 65.7 mA/cm² above the band gap of 0.53 eV, of which a film 500 nm thick on a mirror, with no reflection at its front, absorbs 52.8. With only the radiative loss of a perfect absorber with that gap, a film's efficiency would be 12.9%. That is as uncertain as the absorption near the edge.", "The shift exceeds the gap that it corrects, so the strength of the absorption near the edge is uncertain. If p, d or f levels of Pt form a band edge, spin–orbit coupling mixes them, which can brighten a weak or forbidden transition, though not one that parity forbids, and can shrink the spread between polarisations.", "The remaining notes are on the crystal's structure and ground state.", "In r²SCAN, a gap as narrow as this crystal's is often half the real one, or less."]}, "run_times": {"this_property": ["HSE06 single point with band energies, 2 runs (24 atoms, 75 k-points): 52 s (bands at 5 k-points) and 60 s (bands at 7 k-points) on 32 vCPUs (Intel Xeon).", "r²SCAN single point with independent-particle optics (24 atoms, 90 k-points, 45-point k-mesh for the optics, 227 bands, k·p interpolation between the k-points): 2.7 min on 4 vCPUs (Intel Xeon).", "r²SCAN single point with independent-particle optics (24 atoms, 90 k-points, 1 k-point for the optics, 69 empty bands): 60 s on 4 vCPUs (Intel Xeon).", "Together these used 75 vCPU-minutes."]}}